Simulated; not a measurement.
{"formula": "BiSnIrO6", "space_group": "P-31c", "property": "phonon spectrum", "method": {"name": "harmonic phonons by finite displacements in r²SCAN", "program": "Our DFT code for the forces and phonopy 4.13 for the interpolation, with our own scripts for the force constants and sums", "known_error": "In our tests of r²SCAN, 11 of 136 crystals with a measured structure had an imaginary mode, and in 7 crystals whose lowest mode was at 20i to 73i cm⁻¹, VASP's lay within 9 cm⁻¹ of it."}, "notes": ["The force constants are from frozen waves at 4 distinct wavevectors, on a superlattice that is at least 10 Å across.", "The electrons are smeared by 0.15 eV, which weakens any anomaly that comes from the Fermi surface.", "The zone's boundary is listed only where a wave doubles the cell.", "The k-points can move a metal's low modes far: in our tests a denser mesh raised one by half in one metal, and made a large imaginary one real in another.", "The spectrum is that of this magnetic state, and weak moments that the real metal lacks could hide an instability.", "The dispersion's lines are in the reciprocal axes of the conventional cell, and run from Γ up to the wave that doubles the primitive cell. A point with * is interpolated, which is least sure for the lowest branches, and can make a real mode imaginary.", "A negative frequency is an imaginary one.", "The vibrations are calculated without spin–orbit coupling, which can shift them with such heavy atoms.", "The remaining notes are on the crystal's structure and ground state.", "Without a U, r²SCAN can turn an insulating oxide or halide with moments into a metal.", "The magnetic orders were compared without spin–orbit coupling, which is strong on Ir, and can change which is lowest.", "r²SCAN can give a metal moments that are too large, or that the real one lacks, and can choose the wrong order."], "caution": "Some of these results are doubtful; see the notes after them.", "structure": {"cell": {"a": 5.34, "c": 9.727}, "sites": [["Bi", "2b", 0, 0, 0], ["Sn", "2c", "1/3", "2/3", 0.25], ["Ir", "2d", "2/3", "1/3", 0.25], ["O", "12i", 0.0148, 0.3715, 0.6389]], "relaxed_in": "r²SCAN", "starting_structure": "a calculated one from the Alexandria database"}, "values": {"has_imaginary_modes": true, "most_imaginary_frequency_cm-1": -120, "most_imaginary_at": "M", "highest_frequency_cm-1": 648, "optical_frequencies_at_gamma_cm-1": [42, 42, 80, 80, 84, 84, 85, 94, 101, 129, 130, 166, 166, 198, 205, 205, 244, 244, 256, 264, 264, 264, 264, 285, 297, 297, 327, 341, 341, 425, 425, 425, 425, 467, 493, 493, 494, 511, 511, 522, 529, 532, 532, 551, 551, 581, 592, 602, 602, 647, 648], "frequencies_at_zone_boundary_cm-1": {"M": [-120, 42, 52, 64, 66, 72, 76, 80, 83, 92, 95, 111, 146, 150, 151, 171, 185, 193, 196, 203, 216, 234, 247, 247, 259, 273, 275, 279, 322, 330, 404, 421, 427, 435, 440, 453, 461, 475, 488, 504, 504, 511, 519, 531, 541, 545, 552, 553, 558, 584, 591, 595, 626, 632], "L": [16, 16, 58, 58, 70, 70, 74, 74, 86, 86, 100, 100, 148, 148, 156, 156, 187, 187, 198, 198, 232, 232, 245, 245, 264, 264, 278, 278, 325, 325, 418, 418, 430, 430, 457, 457, 476, 476, 480, 480, 496, 496, 521, 521, 523, 523, 571, 571, 582, 582, 593, 593, 626, 626], "A": [44, 44, 44, 44, 59, 59, 84, 84, 84, 84, 102, 102, 129, 129, 185, 185, 185, 185, 221, 221, 250, 250, 250, 250, 279, 279, 279, 279, 312, 312, 380, 380, 380, 380, 444, 444, 444, 444, 484, 484, 520, 520, 526, 526, 526, 526, 584, 584, 584, 584, 586, 586, 648, 648]}, "dispersion_cm-1": {"(ζ, 0, 0)": {"ζ = 0": [0, 0, 0, 42, 42, 80, 80, 85, 85, 85, 94, 101, 129, 130, 166, 166, 198, 205, 205, 244, 244, 256, 264, 264, 264, 264, 285, 297, 297, 327, 341, 341, 425, 425, 425, 425, 467, 493, 493, 494, 511, 511, 522, 529, 532, 532, 551, 551, 581, 592, 602, 602, 647, 648], "ζ = 1/4*": [-60, 37, 56, 64, 67, 73, 79, 80, 94, 95, 102, 105, 115, 119, 168, 174, 184, 198, 201, 224, 232, 245, 249, 258, 260, 272, 280, 288, 310, 328, 378, 396, 429, 429, 441, 446, 455, 469, 478, 489, 505, 509, 513, 526, 538, 542, 551, 567, 587, 590, 592, 597, 637, 637], "ζ = 1/2": [-120, 42, 52, 64, 66, 72, 76, 80, 83, 92, 95, 111, 146, 150, 151, 171, 185, 193, 196, 203, 216, 234, 247, 247, 259, 273, 275, 279, 322, 330, 404, 421, 427, 435, 440, 453, 461, 475, 488, 504, 504, 511, 519, 531, 541, 545, 552, 553, 558, 584, 591, 595, 626, 632]}, "(ζ, ζ, 0)": {"ζ = 0": [0, 0, 0, 42, 42, 80, 80, 85, 85, 85, 94, 101, 129, 130, 166, 166, 198, 205, 205, 244, 244, 256, 264, 264, 264, 264, 285, 297, 297, 327, 341, 341, 425, 425, 425, 425, 467, 493, 493, 494, 511, 511, 522, 529, 532, 532, 551, 551, 581, 592, 602, 602, 647, 648], "ζ = 1/3*": [-24, -24, 45, 61, 61, 64, 82, 83, 83, 86, 92, 92, 136, 136, 176, 176, 181, 187, 210, 210, 213, 242, 242, 243, 243, 252, 274, 274, 328, 330, 425, 435, 435, 443, 454, 457, 457, 477, 477, 493, 493, 494, 511, 521, 527, 527, 569, 569, 576, 576, 597, 597, 620, 632], "ζ = 1/2": [-120, 42, 52, 64, 66, 72, 76, 80, 83, 92, 95, 111, 146, 150, 151, 171, 185, 193, 196, 203, 216, 234, 247, 247, 259, 273, 275, 279, 322, 330, 404, 421, 427, 435, 440, 453, 461, 475, 488, 504, 504, 511, 519, 531, 541, 545, 552, 553, 558, 584, 591, 595, 626, 632]}, "(0, 0, ζ)": {"ζ = 0": [0, 0, 0, 42, 42, 80, 80, 85, 85, 85, 94, 101, 129, 130, 166, 166, 198, 205, 205, 244, 244, 256, 264, 264, 264, 264, 285, 297, 297, 327, 341, 341, 425, 425, 425, 425, 467, 493, 493, 494, 511, 511, 522, 529, 532, 532, 551, 551, 581, 592, 602, 602, 647, 648], "ζ = 1/4*": [23, 23, 33, 58, 58, 68, 68, 77, 90, 90, 97, 103, 129, 129, 172, 172, 199, 199, 204, 242, 245, 245, 258, 258, 269, 269, 292, 292, 296, 323, 352, 352, 412, 412, 431, 431, 468, 468, 472, 492, 520, 521, 521, 526, 530, 530, 564, 564, 582, 590, 598, 598, 648, 648], "ζ = 1/2": [44, 44, 44, 44, 59, 59, 84, 84, 84, 84, 102, 102, 129, 129, 185, 185, 185, 185, 221, 221, 250, 250, 250, 250, 279, 279, 279, 279, 312, 312, 380, 380, 380, 380, 444, 444, 444, 444, 484, 484, 520, 520, 526, 526, 526, 526, 584, 584, 584, 584, 586, 586, 648, 648]}}, "density_of_states": {"bin_width_cm-1": 40, "percent_of_modes": [1, 11, 10, 4, 7, 6, 11, 3, 3, 1, 7, 7, 9, 8, 8, 4, 1], "percent_imaginary": 1.4}, "mean_frequency_cm-1": null, "zero_point_energy_meV_per_atom": null, "vibrational_entropy_J_per_K_mol_atoms": null, "isochoric_heat_capacity_J_per_K_mol_atoms": null}, "ground_state": {"method": "r²SCAN", "program": "our DFT code", "energy_above_hull_meV_per_atom": 72, "magnetic_order": "ferromagnetic"}, "notes_on_the_results": {"notes": ["The imaginary modes weren't calculated again with more k-points, although too few can make one where the bands are steep.", "There are imaginary modes at 1 of the 4 wavevectors that were calculated. The lowest calculated mode is 120i cm⁻¹ at M. It has 50% of its kinetic energy on O, 25% on Sn and 24% on Bi. O moves furthest. So in r²SCAN the crystal would distort at 0 K, but that functional can invent such a mode in a magnetic metal. In our test it gave a stable ferromagnet (hcp Co) a mode of about 250i cm⁻¹ in two codes, where PBEsol has a real one at 266 cm⁻¹.", "The sums over the modes don't count as values, since they need every mode to be real. With every imaginary mode, which is 1.4% of all, taken as a real one of the same size, the sums over the zone give a mean frequency of 320 cm⁻¹, a zero-point energy of 59.5 meV per atom, and at 298 K an entropy of 23.5 and a heat capacity of 19.8 J/(K·mol of atoms). The lowest gap in the spectrum runs from 333 to 341 cm⁻¹.", "It's calculated as a metal, without LO–TO splitting, so if the real crystal has a gap, the top of each band of modes may be too low.", "The forces are those of its calculated ferromagnetic order at 0 K."]}, "run_times": {"this_property": ["Our DFT code, r²SCAN single point, 48 runs (spin-polarised): from 16 s (18 atoms, 192 k-points) to 2.2 min (36 atoms, 96 k-points) on 16 vCPUs (AMD EPYC), summing to 69 min.", "phonopy, phonon spectrum and thermal properties from given force constants (18 atoms): 2 s on 4 vCPUs (AMD EPYC).", "phonopy, phonon density of states from given force constants (18 atoms): 1 s on 4 vCPUs (AMD EPYC).", "phonopy, phonon dispersion from given force constants (18 atoms): 2 s on 4 vCPUs (AMD EPYC).", "Together these used 18 vCPU-hours."]}}